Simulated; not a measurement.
{"formula": "Cs2AmF8", "space_group": "I4/mmm", "property": "effective masses", "method": {"name": "r²SCAN without spin–orbit coupling or phonons, as the bare bands' conductivity masses, averaged over each edge's carriers at 300 K", "program": "The DFT code and BoltzTraP2 26.3.1"}, "notes": ["A carrier's mass is the harmonic mean over directions.", "The distance to the next band is the least at one k-point, among the states within 0.1 eV of the edge.", "A density-of-states mass is that of one band with both spins which would hold as many carriers.", "The moments are held in their order, which a real crystal may have lost at 300 K. Another order, even of nearly the same energy, can halve or double a heavy mass.", "Values are capped at 50 mₑ. A heavier mass is only rough, and the interpolation's noise can make it far too light.", "In reality an actinide's 5f bands are much changed by spin–orbit coupling and by correlation, which are left out, so the figures for any edge that is made of them are only a rough guide.", "Coordinates of k are in the reciprocal axes of the conventional cell.", "The remaining notes are on the crystal's structure and ground state.", "Nearly all the compounds of Am from which the hull is built are copies of like elements' compounds, so a missing competing phase is likelier than usual.", "A partly filled 5f shell has several states in r²SCAN, and a calculation can end in one that is up to 0.1 eV per atom above the lowest, with another gap and another ranking of the magnetic orders. In our tests against measurement, r²SCAN bound trivalent americium too weakly, by about 0.8 eV for each Am atom, and tetravalent by 0.4. So it can make americium divalent where it really isn't.", "r²SCAN puts the filled 5f levels of americium too high and the empty ones too low, so the real gap may be much wider than r²SCAN's, as it was by 1.5 to 2 eV in our tests of three dioxides.", "r²SCAN can choose the wrong magnetic order, or give one to a crystal that really has none."], "caution": "Some of these results are doubtful; see the notes after them.", "values": {"electron_mass_mₑ": 24, "electron_masses_by_direction_mₑ": {"in the ab plane": 27, "along c": 19}, "electron_density_of_states_mass_mₑ": 7.3, "effective_density_of_conduction_states_at_300_K_per_cm3": 4.9e+20, "conduction_bottom_at": "zone-boundary point k = (0, 0, 1)", "distance_to_the_next_conduction_band_of_its_spin_eV": 0.0, "distance_to_the_conduction_bottom_of_the_other_spin_eV": 1.45, "hole_mass_mₑ": "over 50", "hole_masses_by_direction_mₑ": {"in the ab plane": "over 50", "along c": "over 50"}, "hole_density_of_states_mass_mₑ": 21, "effective_density_of_valence_states_at_300_K_per_cm3": 2.4e+21, "valence_top_at": "Γ", "distance_to_the_next_valence_band_of_its_spin_eV": 0.0, "distance_to_the_valence_top_of_the_other_spin_eV": 0.06}, "structure": {"cell": {"a": 7.07, "c": 11.067}, "sites": [["Cs", "4d", 0, 0.5, 0.25], ["Am", "2a", 0, 0, 0], ["F", "16m", 0.1727, 0.1727, 0.1102]], "relaxed_in": "r²SCAN", "starting_structure": "a guess, made by putting other elements into another crystal's structure, with its cell estimated from like compounds, by learned potentials and a fit to DFT's volumes"}, "ground_state": {"method": "r²SCAN", "program": "dft", "energy_above_hull_meV_per_atom": 29, "magnetic_order": "ferromagnetic", "kind_of_order_is_decided_in_this_method": false}, "notes_on_the_results": {"notes": ["Holes, whose edge lies at Γ: 89 mₑ in the ab plane and 71 along c, with a harmonic mean of 82. Their density-of-states mass, that of one band with both spins which would hold as many carriers as all their valleys do, is 20.7 mₑ. At the edge's own wavevector, the next band of its spin lies 0.16 eV lower. Among the states within 0.1 eV of the edge, that vertical distance falls to zero. The other spin's edge lies about 0.06 eV lower.", "The gap of these bands, 1.32 eV, is well under HSE06's, 2.48, so their edges may be other states than the real ones, or have other shapes.", "The remaining notes are on the crystal's structure and ground state.", "The ground state's moments on americium are the spins alone, without the orbital moments that spin–orbit coupling brings. The real moments on americium, and their order, may be quite different, or they may vanish.", "The magnetic order is undecided, since the lowest states are too close to rank with confidence. The spins lie 7.1 Å or more apart and hardly couple, so they would be paramagnetic at all but the lowest temperatures.", "The gap depends on the order: in r²SCAN and on the same k-points, another state, with opposed spins and no net moment, has a gap that is 0.08 eV wider."], "on_the_method": {"known_error": "We have no test on magnets or on bands as narrow as its electrons' and holes', whose masses depend strongly on the functional, and whose real carriers often hop as small polarons."}}, "run_times": {"this_property": ["r²SCAN single point with band energies, 4 runs (11 atoms, 144 k-points, spin-polarised): from 15 s (bands at 27 k-points) to 64 s (bands at 320 k-points) on 16 vCPUs, summing to 2.6 min.", "BoltzTraP2, band interpolation and Boltzmann transport (11 atoms, 16 bands, 86 irreducible k-points): 7 s on 4 vCPUs (AMD EPYC).", "Together these used 43 vCPU-minutes."]}}